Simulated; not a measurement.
{"step": "Al(CH3)2F* → Al(CH3)2* + F*", "face": "RuAl(110)", "about": "Part of a network of reactions for the thermal atomic layer deposition of RuAl on itself. The slab was cut from the crystal at rev-vdW-DF2's lattice (a = 2.993 Å), and is 6.3 Å thick, with its lowest 50% of atoms held and Al and Ru outermost. In rev-vdW-DF2 its surface energy is 42% above that of the lowest face that was tried, (100), at chemical potentials midway between those of the film's equilibria with its two neighbouring solids. In rev-vdW-DF2's tests of this slab with Cl, CO and an adatom, a finer k-mesh than the energies' moved an energy of adsorption by up to 0.007 eV (0.4%), a wider cell (where the site was the same) by 0.01 eV (0.6%), and more held layers by 0.05 eV (2.7%), where the percentages are of those energies' mean size. The clean slab has no moment in rev-vdW-DF2, but r²SCAN+rVV10 has a magnetic state that is 1 meV an atom lower, which isn't used.", "method": "Plane-wave PAW DFT in our DFT code. rev-vdW-DF2 made the structures and vibrations, from starts that learned potentials proposed, and r²SCAN+rVV10, optB88-vdW and RPBE are single points on those structures. optB88-vdW is close kin to rev-vdW-DF2, so their agreement shows little, and RPBE has no dispersion, so it binds large fragments too weakly. A star marks what is adsorbed. Each fragment is alone in its cell on a clean face, where a film that grows is crowded and rough. Energies are electronic, with no zero-point energy unless they say so. The slab is Al32Ru32, with its lowest 32 atoms held, in a cell of 1.01 nm² by 25 Å, with a dipole correction. Its k-mesh is 2×2 shifted for structures and 3×3 for energies, which are extrapolated from a Gaussian smearing of 0.2 eV. Each energy had a search for lower electronic states. rev-vdW-DF2's also tested for a magnet, and the other methods have spin only where it found one. Wavenumbers are with the slab held still, so by the reduced mass the stretch of a bond to one of its atoms is too low, by up to about half where that atom is much the lighter. Reactants and products are each at their lowest found, and apart, from runs that aren't among those timed here. Free molecules and solids were relaxed in rev-vdW-DF2 too, in cells and meshes of their own, and each method has one cutoff for them and the slab. Atoms count as bonded within 1.22 times the sum of their covalent radii plus 0.1 Å, and hollows of different stacking aren't told apart.", "search": "The learned potential PET-MAD began 18 scans and 40 guesses with the bonds half made, and refined the lowest, which it also tried at 24 other places. Another learned potential climbed from 32 copies of the lowest tops. DFT tried 2 of the lowest paths, and a lower one may exist. Moves between sites and conformers are taken to be faster than the step. One calculator jumped between all these structures, which is the likely cause of any warning on its trajectory's energy.", "known_errors": ["Against 15 barriers of small molecules on Ru, Rh, Ir and NiAl, derived from measurements (three are those of functionals that match molecular beams, one of them RPBE), the mean absolute error was 0.41 eV (46% of the mean size) in rev-vdW-DF2, 0.50 (55%) in r²SCAN+rVV10, 0.35 (39%) in optB88-vdW and 0.16 (18%) in RPBE. On average rev-vdW-DF2 put the 7 from the gas 0.56 eV (77%) too low, the 5 splittings on the surface 0.29 eV (31%) too low and the 3 recombinations 0.28 eV (22%) too high. In rev-vdW-DF2, 29 differences between them of over 0.2 eV (0.87 on average) were 58% off, and 86% had the right sign. So rev-vdW-DF2 missed our pass mark (0.2 eV and 25%, with differences under 50% off and 85% right in sign). RPBE met it. Trends between faces are barely tested. No measured case had a halogen, a precursor or a large ligand, or was on Mo or a silicide.", "In all 26 whole reactions that were checked against tabulated enthalpies (of metal halides, carbonyls and RuO₄), all four methods put the way from the gaseous precursor to the film too far uphill, by a mean 1.6 to 1.9 eV a molecule (47% to 57% of the mean size). Their spread doesn't show this error, and how it's shared among the steps is unknown.", "A random 162 steps were searched again on PET-MAD alone, about three times as hard and from another seed. In rev-vdW-DF2 its top was over 0.1 eV lower (about 14% of a typical barrier) in 24, and that much higher in 11. Only 10 of the lower ones were converged saddles that lead to the products, and those were at most 0.5 eV lower.", "As a test of the program alone, VASP made r²SCAN+rVV10 single points on the same structures for 1099 steps of smaller fragments without spin. Its barriers differed from our DFT code's by a mean 0.004 eV (0.6% of their mean size), and by at most 0.03."], "outcome": "The top is a saddle that was converged on DFT's forces, with a negative curvature along its mode. DFT relaxations from its two sides gave the structures before and after it. Those could stop at 0.05 eV/Å, so either may be a shelf and no true minimum.", "top_above_the_reactants_eV": {"r²SCAN+rVV10": 0.82, "RPBE": 0.72}, "top_above_the_free_molecule_eV": {"r²SCAN+rVV10": -1.26, "optB88-vdW": -1.04, "RPBE": -0.09, "signs": "agree"}, "reaction_energy_eV": {"rev-vdW-DF2": 0.56, "r²SCAN+rVV10": 0.6, "optB88-vdW": 0.59, "RPBE": 0.58, "range": "0.04 eV, 7% of their mean size (0.04 eV without RPBE)", "signs": "agree"}, "rates": {"about": "By transition-state theory, at kT/h over the highest in free energy of the top and the two sides, with no tunnelling, diffusion or count of equivalent paths. Where two fragments meet, a constant is per site, and is to be multiplied by both coverages. The adsorbate's atoms vibrate harmonically on a rigid slab, with imaginary modes and those under 50 cm⁻¹ raised to that, which understates the entropy of what is loosely bound.", "°C": [200, 300, 400], "forward": {"rev-vdW-DF2_zero_point_change_to_the_top_eV": -0.03, "rev-vdW-DF2_prefactor_over_the_top_at_300_°C_per_s": "1.2e+13", "log10_rate_constant_per_s": {"rev-vdW-DF2": [5.5, 6.9, 7.8], "r²SCAN+rVV10": [4.6, 6.1, 7.2], "optB88-vdW": [5.5, 6.9, 7.8], "RPBE": [5.7, 7.0, 8.0], "range": [1.1, 0.9, 0.8], "range_without_RPBE": [0.9, 0.8, 0.6]}}, "backward": {"rev-vdW-DF2_zero_point_change_to_the_top_eV": 0.0, "rev-vdW-DF2_prefactor_over_the_top_at_300_°C_per_s": "2.1e+12", "log10_rate_constant_per_s": {"rev-vdW-DF2": [10.5, 10.8, 11.0], "r²SCAN+rVV10": [9.9, 10.3, 10.6], "optB88-vdW": [10.7, 11.0, 11.2], "RPBE": [10.9, 11.1, 11.3], "range": [1.0, 0.8, 0.7], "range_without_RPBE": [0.8, 0.7, 0.6]}}, "from_the_gas": {"about": "Of an ideal gas that is trapped at every collision, and then either leaves or takes this step, on 15 sites a nm².", "collisions_per_site_and_s_at_10_Pa": [9300.0, 8400.0, 7800.0], "log10_chance_per_collision": {"rev-vdW-DF2": [0.0, 0.0, 0.0], "r²SCAN+rVV10": [0.0, 0.0, 0.0], "optB88-vdW": [0.0, 0.0, 0.0], "RPBE": [-4.3, -4.4, -4.3], "range": [4.3, 4.4, 4.3], "range_without_RPBE": [0.0, 0.0, 0.0]}}}, "in_rev-vdW-DF2": {"apart": {"Al(CH3)2F*": "Al to 2 Al and 2 Ru; C to 1 Ru; F to 1 Al", "Al(CH3)2*": "Al to 2 Al and 2 Ru; C to 1 Ru", "F*": "F to 2 Al"}, "along_the_path": {"before": {"parting_Al1–F10_Å": 1.83, "bonded": "Al to 2 Al and 2 Ru; C to 1 Ru; F to 1 Al"}, "top": {"eV_against_the_top_on_the_structures_mesh": 0.0, "parting_Al1–F10_Å": 2.27, "bonded": "Al to 2 Al and 2 Ru; C to 1 Ru; F to 1 Al"}, "after": {"eV_against_the_top_on_the_structures_mesh": -0.14, "parting_Al1–F10_Å": 3.35, "bonded": "Al to 2 Al and 2 Ru; C to 1 Ru; F to 1 Al"}}, "at_the_top": {"bonds_to_the_slab_Å": {"Al1–Ru(s)": [2.5, 2.52], "Al1–Al(s)": [2.99, 3.0], "C2–Ru(s)": [2.34], "F10–Al(s)": [1.91]}, "own_bonds_Å": {"Al1–C2": 2.18, "Al1–C6": 1.96, "Al1–F10": 2.27}, "bader_charge_e": -0.06, "bader_charges_e": {"Al1": 2.04, "C2": -0.56, "C6": -0.7, "F10": -0.91}, "work_function_eV": {"clean": 4.91, "with_it": 4.68}, "d_band_centre_of_the_bonded_atoms_when_clean_eV": -0.83, "largest_move_of_a_slab_atom_Å": 0.25, "wavenumbers_cm-1": "98i 56 74 92 105 119 133 155 201 223 266 318 387 509 632 651 679 695 1169 1175 1379 1392 1397 1411 2890 2933 2968 2995 3005 3025", "structure_Å": "Al1 0.00 0.00 2.01; C2 1.40 1.59 2.52; H3 0.63 2.10 3.13; H4 2.19 2.33 2.35; H5 1.88 0.81 3.14; C6 -0.90 -0.29 3.72; H7 -1.48 0.61 4.00; H8 -1.60 -1.14 3.65; H9 -0.19 -0.49 4.53; F10 0.49 -2.21 1.75; Al(s) -1.57 1.56 -0.01; Al(s) 1.93 -0.94 -0.09; Ru(s) 1.04 1.43 0.21; Ru(s) -0.85 -0.94 -0.14; Al(s) 0.27 -3.33 0.22"}}, "notes": ["No barrier was sought between the gas and its adsorbed state."], "run_times": ["a search for a fragment's poses with the learned potential PET-MAD (74 atoms): 351 s on 16 vCPUs (AMD EPYC).", "a search for a step's saddles with the learned potential PET-MAD (74 atoms): 960 s on 16 vCPUs (Intel Xeon).", "rev-vdW-DF2 search for a saddle and its ends in our DFT code, with the learned potential PET-MAD choosing the steps, 2 runs (74 atoms): 314 to 1,528 s each on 16 vCPUs (Intel Xeon).", "rev-vdW-DF2 relaxation of a slab in our DFT code (64 atoms): 22 s on 16 vCPUs (AMD EPYC).", "rev-vdW-DF2 single point on a slab in our DFT code, with a search for lower electronic states, 3 runs (64 to 74 atoms): 15 to 615 s each on 16 vCPUs (AMD EPYC, Intel Xeon).", "r²SCAN+rVV10 single point on a slab in our DFT code, with a search for lower electronic states, 2 runs (64 to 74 atoms): 148 to 202 s each on 16 vCPUs (AMD EPYC, Intel Xeon).", "optB88-vdW single point on a slab in our DFT code, with a search for lower electronic states, 2 runs (64 to 74 atoms): 29 to 78 s each on 16 vCPUs (AMD EPYC, Intel Xeon).", "RPBE single point on a slab in our DFT code, with a search for lower electronic states, 2 runs (64 to 74 atoms): 24 to 58 s each on 16 vCPUs (AMD EPYC, Intel Xeon).", "searches for saddles and their ends with a learned potential, and not DFT (74 atoms): 23 s on one shared H100.", "rev-vdW-DF2 force constants of an adsorbate by finite differences in our DFT code, 2 runs (74 atoms): 326 to 610 s each on 16 vCPUs (AMD EPYC, Intel Xeon)."]}